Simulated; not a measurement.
{"film": "amorphous Ge₂As₃Se₅", "guest": "V", "method": "Plane-wave PAW DFT in our DFT code, at Γ, in fixed periodic cells with one added atom of the guest. Many starts were proposed by a learned potential, and r²SCAN found every structure here, with a cutoff of 330 eV, coarse grids and a held total spin. Energies are single points at those structures, with a free spin and the program's search for lower electronic states, in r²SCAN, r²SCAN+rVV10 and PBEsol at 570 eV, and in HSE06 and DD-PBE0 at 510 eV. (The cutoffs are smooth, and the program's warnings quote their upper ends, 10% higher.) Another method may prefer another site, spin or path than r²SCAN's. DD-PBE0 is PBE0 with 1/ε∞ of exact exchange, here 0.14. A full shell with a wide gap was tested for a magnetic state only in r²SCAN. There is no spin–orbit coupling, and no thermal or zero-point term. A cell's highest filled and lowest empty Kohn–Sham levels are given where they lie at the guest, shifted for its images, which can put them outside the gap.", "cells": "The film is modelled by 6 periodic cells, with no surface, which were chosen from 10 for a low energy and a wide gap. First a learned NEP potential quenched them from the melt at a median rate of about 0.5 K/ps under 0.3 GPa, and the learned PET-MAD-S 1.6 annealed those. r²SCAN, in an earlier build of our DFT code, then aged each by keeping whichever of over 100 local disturbances lowered it, and r²SCAN+rVV10 relaxed it to zero stress. This record uses 2 of them.", "check_against_measurements": "We found no measured energy of solution or charge level to check these against. In As₂Se₃, cells with Cu, Ag or Au are stablest at −1 at mid-gap, while tracers of all three drift as about +1 in the real glass. In HSE06, +1 lies under 0.1 eV higher (4% of the gap or less). The guest's Bader charge is nearly the same at both, so the glass holds the two further electrons. Ten ions' bonds in silica, two silicate glasses and As₂Se₃ were a mean of 3.7% from those in X-ray absorption, and mostly too long, which missed our mark of 3%. The measured ions have compensating charges nearby, which these lack, and six are in a glass of another composition.", "known_errors": "Cells scatter by a median 0.14 eV, and in 10 trials another seed's first search moved the stablest energy by a mean of 0.15 eV (each about 6% of a typical one), and at worst by 0.65 eV. In cells four times as large, 9 energies at charge +1 moved by a mean of 0.02 eV (about 1%), 16 at +2 by 0.10 eV (2%), and 10 at higher charges by 0.25 eV (5%), and at worst by 0.53 eV. About a tenth of charged sites have a potential that is centred away from the guest, and can be further off. VASP's r²SCAN, at the same structures, differed from 21 energies of solution by a mean of 0.04 eV (1.5%). A search twice as hard found a site over 0.1 eV lower for 16 of 81 charges, and ended that much higher for 3. Real films have rarer and deeper sites, and other defects, than a few small cells do, and their density may differ.", "film_alone": {"atoms_in_a_cell": {"As": 30, "Ge": 20, "Se": 50}, "density_g_per_cm3": 4.48, "r²SCAN_permittivity_at_Γ_as_a_median_of_three_cells": {"static": 9.21, "optical": 6.99}, "gap_at_Γ_eV": {"r²SCAN": 1.32, "r²SCAN+rVV10": 1.31, "PBEsol": 1.06, "HSE06": 1.78, "DD-PBE0": 1.85}, "flaws_summed_over_these_cells": {"As with 4 bonds": 1, "Ge with 3 bonds": 2, "Ge with 2 bonds": 2, "Se with 3 bonds": 3, "Se with 1 bonds": 2}}, "definitions": "An energy of solution is that of moving one atom from its own crystal (bcc V, relaxed in each semilocal method on a dense mesh), or from the vacuum, to the lowest site found in a cell. Any electrons go to or from the middle of that method's gap. A real contact sets another Fermi level, and each eV higher adds the charge × 1 eV, so a negative energy needn't mean that the metal dissolves. A charge is the whole cell's, and needn't be the guest's oxidation state. Its images are corrected by Kumagai and Oba's scheme. Charges from 0 to +5 were tried. A learned potential relaxed over 100 starts in a cell, in its voids and its bonds, and at each charge r²SCAN relaxed the lowest few and some others. The guest replaces no atom, so a slow reaction with the film could end lower. A charge has values only if r²SCAN leaves no loose electron, hole or spin in the film in at least half of the cells, though the film's own bonds may take up or give a pair of electrons. A level under 0 or over the gap lies in a band. Two of the film's atoms count as bonded up to 0.33 Å over their covalent radii's sum, unless both are Si, Ge, B or P and they share two or more N, O or C neighbours. A bond is listed as broken or made only if their distance also changes by over 0.5 Å, and a metal's contacts with metals, Si or Ge aren't listed.", "stablest_charge_at_mid-gap": {"r²SCAN": "0", "r²SCAN+rVV10": "0", "PBEsol": "+1", "HSE06": "0", "DD-PBE0": "0"}, "its_mean_energy_of_solution_eV": {"from_its_crystal": {"r²SCAN": -0.82, "r²SCAN+rVV10": -0.87, "PBEsol": -0.31}, "from_the_free_atom": {"r²SCAN": -5.47, "r²SCAN+rVV10": -5.78, "PBEsol": -6.28, "HSE06": -5.01, "DD-PBE0": -5.19}}, "references'_moments_μB": {"the_free_atom": 5.0}, "mean_charge_levels_over_the_valence_edge_eV": {"r²SCAN": {"+5/+3": -1.01, "+3/+2": -0.58, "+2/+1": 0.43, "+1/0": 0.6}, "r²SCAN+rVV10": {"+5/+3": -1.01, "+3/+2": -0.57, "+2/+1": 0.42, "+1/0": 0.58}, "PBEsol": {"+5/+3": -0.83, "+3/+2": -0.43, "+2/+1": 0.08, "+1/0": 0.62}, "HSE06": {"+5/+3": -0.75, "+3/+2": -0.53, "+2/0": 0.79}, "DD-PBE0": {"+5/+3": -0.66, "+3/+2": -0.33, "+2/+1": 0.72, "+1/0": 0.81}}, "methods_agree_on": {"the_stablest_charge": false, "the_sign_from_its_crystal": true, "the_sign_from_the_free_atom": true}, "by_charge": {"0": {"mean_from_its_crystal_eV": {"r²SCAN": -0.82, "r²SCAN+rVV10": -0.87, "PBEsol": -0.22}, "mean_from_the_free_atom_eV": {"r²SCAN": -5.47, "r²SCAN+rVV10": -5.78, "PBEsol": -6.19, "HSE06": -5.01, "DD-PBE0": -5.19}, "r²SCAN_lowest_sites": {"cell 1": {"from_its_crystal_eV": -0.86, "film's_bonds_changed": {"broken": {"As–Ge": 1, "As–Se": 2, "Ge–Se": 3}, "made": {"As–As": 1, "As–Se": 1, "Ge–Se": 1}}, "neighbours_Å": "Se 2.55, Ge 2.61, Se 2.61, Se 2.62, Se 2.65, Se 2.65", "guest's_Bader_charge_e": 1.19, "cell's_moment_μB": 3.0, "guest's_Hirshfeld_moment_μB": 2.52, "highest_filled_level": {"over_the_film's_valence_edge_eV": 0.28, "share_on_the_guest": 0.57}, "atoms_within_3.6_Å_of_the_guest_xyz": "Se -2.25 -1.06 0.56; Ge 1.90 1.75 0.37; Se 1.25 -2.06 1.01; Se 0.76 -0.84 -2.37; Se -1.25 2.02 -1.15; Se -0.62 0.78 2.46; Ge -0.90 -1.72 2.69; Ge -0.30 1.15 -3.20"}, "cell 2": {"from_its_crystal_eV": -0.79, "film's_bonds_changed": {"broken": {"Ge–Se": 1}}, "neighbours_Å": "Se 2.49, Se 2.57, Se 2.58, Se 2.63, Se 2.67, Ge 2.79", "guest's_Bader_charge_e": 1.24, "cell's_moment_μB": 3.0, "guest's_Hirshfeld_moment_μB": 2.43, "highest_filled_level": {"over_the_film's_valence_edge_eV": 0.41, "share_on_the_guest": 0.44}, "atoms_within_3.6_Å_of_the_guest_xyz": "Se -1.85 -1.44 -0.85; Se 2.20 1.30 -0.29; Se -0.65 0.26 2.48; Se -1.08 2.35 -0.44; Se 1.43 -2.12 0.76; Ge 0.63 2.31 1.44; Ge -0.86 -2.96 0.55; As 0.90 2.61 -1.87; Ge 1.27 -1.05 2.93; As 0.24 0.73 -3.38"}}}, "+1": {"mean_from_its_crystal_eV": {"r²SCAN": -0.76, "r²SCAN+rVV10": -0.8, "PBEsol": -0.31}, "mean_from_the_free_atom_eV": {"r²SCAN": -5.41, "r²SCAN+rVV10": -5.71, "PBEsol": -6.28, "HSE06": -4.84, "DD-PBE0": -5.09}, "r²SCAN_lowest_sites": {"cell 1": {"from_its_crystal_eV": -0.83, "charge_correction_in_that_eV": 0.13, "film's_bonds_changed": {"broken": {"As–Se": 1}}, "neighbours_Å": "Se 2.39, As 2.58, Se 2.60, Se 2.68, Se 2.71, Se 2.78", "guest's_Bader_charge_e": 1.3, "cell's_moment_μB": 2.0, "guest's_Hirshfeld_moment_μB": 2.03, "lowest_empty_level": {"over_the_film's_valence_edge_eV": 0.96, "share_on_the_guest": 0.44}, "atoms_within_3.6_Å_of_the_guest_xyz": "Se -1.43 0.15 -1.91; As 2.14 0.91 -1.10; Se -0.75 -1.56 1.93; Se 2.14 0.97 1.30; Se 1.27 -2.23 -0.87; Se -1.84 1.77 1.11; Ge -0.17 -1.62 -2.72; Ge -2.71 -0.28 1.85"}, "cell 2": {"from_its_crystal_eV": -0.69, "charge_correction_in_that_eV": 0.16, "film's_bonds_changed": "none", "neighbours_Å": "As 2.50, Se 2.51, Se 2.52, Se 2.52, Se 2.57, Ge 2.63", "guest's_Bader_charge_e": 1.17, "cell's_moment_μB": 2.0, "guest's_Hirshfeld_moment_μB": 2.09, "atoms_within_3.6_Å_of_the_guest_xyz": "As -1.45 -0.65 -1.93; Se -0.74 2.29 0.71; Se -1.57 -1.36 1.43; Se 1.48 1.09 -1.73; Se 1.18 -2.27 -0.20; Ge 1.48 1.48 1.59"}}}, "+2": {"mean_from_its_crystal_eV": {"r²SCAN": -0.53, "r²SCAN+rVV10": -0.57, "PBEsol": 0.14}, "mean_from_the_free_atom_eV": {"r²SCAN": -5.18, "r²SCAN+rVV10": -5.48, "PBEsol": -5.83, "HSE06": -4.8, "DD-PBE0": -4.88}, "r²SCAN_lowest_sites": {"cell 1": {"from_its_crystal_eV": -0.66, "charge_correction_in_that_eV": 0.46, "film's_bonds_changed": {"broken": {"As–Se": 1, "Ge–Se": 1}, "made": {"As–Se": 1, "Ge–Se": 1}}, "neighbours_Å": "Se 2.55, Se 2.63, Se 2.65, Ge 2.65, Se 2.65, Se 2.67", "guest's_Bader_charge_e": 1.2, "cell's_moment_μB": 3.0, "guest's_Hirshfeld_moment_μB": 2.54, "highest_filled_level": {"over_the_film's_valence_edge_eV": -0.4, "share_on_the_guest": 0.56}, "atoms_within_3.6_Å_of_the_guest_xyz": "Se -2.31 -0.97 0.49; Se -0.59 0.83 2.43; Se 0.78 -0.82 -2.39; Ge 1.96 1.75 0.33; Se 1.59 -1.99 0.75; Se -1.21 2.06 -1.19; Ge -0.24 1.17 -3.22; Ge -1.34 -1.53 2.79"}, "cell 2": {"from_its_crystal_eV": -0.4, "charge_correction_in_that_eV": 0.57, "film's_bonds_changed": "none", "neighbours_Å": "Se 2.52, As 2.54, Se 2.58, Se 2.60, Se 2.60, Ge 2.77", "guest's_Bader_charge_e": 1.2, "cell's_moment_μB": 3.0, "guest's_Hirshfeld_moment_μB": 2.47, "atoms_within_3.6_Å_of_the_guest_xyz": "Se -0.75 2.31 0.66; As -1.48 -0.67 -1.95; Se 1.18 -2.29 -0.23; Se 1.53 1.14 -1.77; Se -1.61 -1.42 1.47; Ge 1.52 1.52 1.75"}}}, "+3": {"mean_from_its_crystal_eV": {"r²SCAN": 0.71, "r²SCAN+rVV10": 0.66, "PBEsol": 1.11}, "mean_from_the_free_atom_eV": {"r²SCAN": -3.94, "r²SCAN+rVV10": -4.25, "PBEsol": -4.87, "HSE06": -3.37, "DD-PBE0": -3.63}, "r²SCAN_lowest_sites": {"cell 1": {"from_its_crystal_eV": 0.51, "charge_correction_in_that_eV": 1.08, "film's_bonds_changed": {"broken": {"As–Se": 1, "Ge–Se": 1}, "made": {"As–Se": 1, "Ge–Se": 1}}, "neighbours_Å": "Se 2.54, Se 2.58, Se 2.59, Ge 2.65, Se 2.67, Se 2.68", "guest's_Bader_charge_e": 1.31, "cell's_moment_μB": 2.0, "guest's_Hirshfeld_moment_μB": 2.13, "lowest_empty_level": {"over_the_film's_valence_edge_eV": -0.58, "share_on_the_guest": 0.48}, "atoms_within_3.6_Å_of_the_guest_xyz": "Se -2.34 -0.80 0.60; Se 0.77 -0.74 -2.35; Se 1.55 -1.92 0.81; Ge 1.80 1.88 0.51; Se -0.58 0.89 2.45; Se -1.19 2.11 -1.16; Ge -0.25 1.25 -3.22; Ge -1.38 -1.44 2.90"}, "cell 2": {"from_its_crystal_eV": 0.9, "charge_correction_in_that_eV": 1.23, "film's_bonds_changed": {"broken": {"Ge–Se": 1}, "made": {"Ge–Se": 1}}, "neighbours_Å": "Se 2.37, As 2.57, Se 2.58, Se 2.61, Se 2.62, Ge 2.90", "guest's_Bader_charge_e": 1.3, "cell's_moment_μB": 2.0, "guest's_Hirshfeld_moment_μB": 2.07, "lowest_empty_level": {"over_the_film's_valence_edge_eV": -0.71, "share_on_the_guest": 0.45}, "atoms_within_3.6_Å_of_the_guest_xyz": "Se -0.94 2.12 0.51; As -1.49 -0.73 -1.96; Se 1.50 1.05 -1.82; Se -1.62 -1.47 1.42; Se 1.14 -2.34 -0.29; Ge 1.86 1.25 1.83"}}}, "+5": {"mean_from_its_crystal_eV": {"r²SCAN": 4.04, "r²SCAN+rVV10": 3.99, "PBEsol": 3.83}, "mean_from_the_free_atom_eV": {"r²SCAN": -0.61, "r²SCAN+rVV10": -0.92, "PBEsol": -2.14, "HSE06": -0.09, "DD-PBE0": -0.47}, "r²SCAN_lowest_sites": {"cell 1": {"from_its_crystal_eV": 4.04, "charge_correction_in_that_eV": 2.73, "film's_bonds_changed": {"broken": {"As–As": 1, "As–Se": 1}, "made": {"As–Se": 3}}, "neighbours_Å": "Se 2.24, Se 2.32, Se 2.57, Se 2.57, Se 3.06, Ge 3.25", "guest's_Bader_charge_e": 1.34, "cell's_moment_μB": 2.0, "guest's_Hirshfeld_moment_μB": 1.77, "highest_filled_level": {"over_the_film's_valence_edge_eV": -1.12, "share_on_the_guest": 0.3}, "atoms_within_3.6_Å_of_the_guest_xyz": "Se 1.33 0.43 -1.75; Se 0.56 1.96 1.11; Se -1.72 0.81 -1.73; Se 1.44 -1.62 1.38; Se -2.32 -1.98 -0.19; Ge -1.84 0.21 2.67"}, "cell 2": {"from_its_crystal_eV": 4.04, "charge_correction_in_that_eV": 2.92, "film's_bonds_changed": {"broken": {"As–As": 1, "Ge–Se": 1}, "made": {"As–Se": 1, "As–Ge": 1, "Ge–Se": 1}}, "neighbours_Å": "Se 2.53, Se 2.53, As 2.58, Se 2.59, Se 2.64, Se 2.78, As 2.87", "guest's_Bader_charge_e": 1.34, "cell's_moment_μB": 2.0, "guest's_Hirshfeld_moment_μB": 1.96, "lowest_empty_level": {"over_the_film's_valence_edge_eV": -0.89, "share_on_the_guest": 0.4}, "atoms_within_3.6_Å_of_the_guest_xyz": "Se -2.37 -0.44 0.76; Se 1.43 -1.50 1.45; As -0.07 -0.06 2.58; Se 2.05 -0.54 -1.48; Se -1.28 0.95 -2.10; Se 0.83 2.65 -0.26; As -0.55 -2.38 -1.50; Ge 2.94 1.67 -0.93"}}}}, "charges_with_no_value": {"+4": "In r²SCAN a hole lies in the film, or in a new bond between its anions, in most or all of the cells."}, "doubts": ["Some of these results are doubtful; see the notes after them."], "notes_on_the_results": {"doubts": ["No lower charge than the stablest was tried.", "At charge 0 in cell 1, the guest binds to or undoes a flaw of the cell's own (Ge with 3 bonds, Se with 3 bonds), which may hold some of the charge, and may be rarer in a real film.", "At charge +1 in cell 2, the program questions the state or energy in HSE06 and DD-PBE0 (gap_may_close).", "At charge +1 in cell 2, the guest binds to or undoes a flaw of the cell's own (Ge with 3 bonds), which may hold some of the charge, and may be rarer in a real film.", "At charge +2 in cell 1, the guest binds to or undoes a flaw of the cell's own (Ge with 2 bonds, Ge with 3 bonds, Se with 3 bonds), which may hold some of the charge, and may be rarer in a real film.", "At charge +2 in cell 2, the guest binds to or undoes a flaw of the cell's own (Ge with 3 bonds), which may hold some of the charge, and may be rarer in a real film.", "At charge +3 in cell 1, the guest binds to or undoes a flaw of the cell's own (Ge with 2 bonds, Ge with 3 bonds, Se with 3 bonds), which may hold some of the charge, and may be rarer in a real film.", "At charge +3 in cell 2, the guest binds to or undoes a flaw of the cell's own (Ge with 3 bonds), which may hold some of the charge, and may be rarer in a real film.", "At charge +5 in cell 1, the state in r²SCAN, r²SCAN+rVV10, HSE06 and DD-PBE0 has a moment of about 2 μB, but the structure was found with 0.", "At charge +5 in cell 1, the guest binds to or undoes a flaw of the cell's own (Ge with 3 bonds, Se with 1 bonds), which may hold some of the charge, and may be rarer in a real film.", "At charge +5 in cell 2, the state in r²SCAN, r²SCAN+rVV10, PBEsol, HSE06 and DD-PBE0 has a moment of about 2 μB, but the structure was found with 0.", "At charge +5 in cell 2, the guest binds to or undoes a flaw of the cell's own (Ge with 3 bonds, Se with 1 bonds, Se with 3 bonds), which may hold some of the charge, and may be rarer in a real film.", "At charge +5 in cell 2, the film ends 0.06 eV lower in r²SCAN once the guest is taken out again, and that gain isn't counted."]}, "run_times": ["the guest's starting places, by geometry alone, 2 runs: 9 to 10 s each on 4 vCPUs (AMD EPYC 9755).", "relaxations with a learned potential, and not DFT, 24 runs (101 atoms): 3 to 15 s each on one shared H100.", "relaxations at each charge, in r²SCAN at the searches' cutoff, in our DFT code, 2 runs (101 atoms): 508 to 642 s each on one H100.", "single points in r²SCAN, then r²SCAN+rVV10, then PBEsol, with the search for lower states, in our DFT code, 12 runs (100 to 101 atoms): 223 to 1,897 s each on 8 vCPUs (AMD EPYC, AMD EPYC 9755, Intel Xeon).", "single points in HSE06, then DD-PBE0, with the search for lower states, in our DFT code, 2 runs (100 atoms): 1,172 to 3,849 s each on 16 vCPUs (AMD EPYC, Intel Xeon).", "single points in HSE06, then DD-PBE0, with the search for lower states, in our DFT code, 10 runs (101 atoms): 47 to 87 s each on one H100.", "relaxations of the film with the guest taken out, in r²SCAN at the searches' cutoff, in our DFT code, 2 runs (100 atoms): 1,567 to 2,095 s each on 4 vCPUs (AMD EPYC 9755).", "single points in r²SCAN, with the search for lower states, in our DFT code (100 atoms): 371 s on 8 vCPUs (AMD EPYC 9755).", "the free atom in r²SCAN, in our DFT code (1 atoms): 92 s on 8 vCPUs (AMD EPYC).", "the free atom in r²SCAN+rVV10, in our DFT code (1 atoms): 97 s on 8 vCPUs (AMD EPYC).", "the free atom in PBEsol, in our DFT code (1 atoms): 85 s on 8 vCPUs (AMD EPYC).", "the free atom in HSE06, in our DFT code (1 atoms): 114 s on 8 vCPUs (AMD EPYC).", "the free atom in DD-PBE0, in our DFT code (1 atoms): 213 s on 8 vCPUs (AMD EPYC 9755).", "the guest's own crystal, relaxed in r²SCAN, in our DFT code (1 atoms): 15 s on 8 vCPUs (AMD EPYC).", "the guest's own crystal, relaxed in r²SCAN+rVV10, in our DFT code (1 atoms): 14 s on 8 vCPUs (AMD EPYC).", "the guest's own crystal, relaxed in PBEsol, in our DFT code (1 atoms): 9 s on 8 vCPUs (AMD EPYC)."]}